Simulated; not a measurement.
{"formula": "K3PdH3", "space_group": "P4_2/mnm", "property": "spin–orbit splittings at the band edges", "method": {"name": "r²SCAN with spin–orbit coupling", "program": "dft", "known_error": "In our tests on 11 semiconductors with no atom heavier than tellurium, r²SCAN's split-off energies were typically 5% under the measured ones (in Carrier and Wei, arXiv:cond-mat/0403409), while its gaps are usually too narrow, and its spin splittings have had only one test against measurement (Sakano et al., arXiv:1205.3005)."}, "notes": ["The bands, and so the gap, were made self-consistent with spin–orbit coupling, with no atom moved.", "The crystal has an inversion, which with time reversal keeps every level twofold, so no band's spins are split.", "Coordinates of k are in the reciprocal axes of the conventional cell.", "The remaining notes are on the crystal's structure and ground state.", "The gap in r²SCAN is typically 20 to 30% too narrow, by our tests."], "structure": {"cell": {"a": 10.744, "c": 10.26}, "sites": [["K", "4f", 0.2063, 0.2063, 0], ["K", "4g", 0.2045, 0.7955, 0], ["K", "16k", -0.0042, 0.2502, 0.2899], ["Pd", "2a", 0, 0, 0], ["Pd", "2b", 0, 0, 0.5], ["Pd", "4c", 0, 0.5, 0], ["H", "4e", 0, 0, 0.1636], ["H", "4f", 0.3897, 0.3897, 0], ["H", "8i", -0.0005, 0.3451, 0], ["H", "8j", 0.245, 0.245, 0.2553]], "relaxed_in": "r²SCAN", "starting_structure": "a measured one, of the deuterated compound, from the Crystallography Open Database"}, "values": {"r²SCAN_gap_without_the_coupling_eV": 2.06, "r²SCAN_gap_with_the_coupling_eV": 2.03, "valence_top_at": "near k = (0, 0, 0.46)", "conduction_bottom_at": "Γ", "valence_spin_splitting_meV": 0, "valence_spin_splitting_coefficient_α_eV_Å": 0, "conduction_spin_splitting_meV": 0, "conduction_spin_splitting_coefficient_α_eV_Å": 0}, "ground_state": {"method": "r²SCAN", "program": "dft", "energy_above_hull_meV_per_atom": 12, "magnetic_order": "none"}, "notes_on_the_results": {"notes": ["Without the coupling, neither edge is a threefold level that lies clear of the other bands, so no split-off energy is given."]}, "run_times": {"this_property": ["r²SCAN+SOC single point with band energies (56 atoms, 3×3×3 k-mesh, with a search for the band edges over many further k-points): 60 s on 16 vCPUs (AMD EPYC)."]}}